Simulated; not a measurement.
{"formula": "ScNiPdSi3", "space_group": "I4/mmm", "property": "plasma frequency and Fermi velocity", "method": {"name": "r²SCAN", "program": "The DFT code and BoltzTraP2 26.3.1", "known_error": "In our tests on 28 metals, its plasma frequencies missed the measured ones by 13% in the median and were mostly too high, most of all in the magnets Fe and FeSn, at 1.7 and 2.6 times the measured."}, "notes": ["BoltzTraP2 interpolated the bands from 5225 irreducible k-points. The sums over the Fermi surface are at 300 K, without spin–orbit coupling. The plasma frequency is Drude's, unscreened. All electrons are taken to have one mean free path λ, which isn't calculated. Correlations that make electrons heavier are left out."], "structure": {"cell": {"a": 3.853, "c": 24.167}, "sites": [["Sc", "4e", 0, 0, 0.1442], ["Ni", "4e", 0, 0, 0.4042], ["Pd", "4d", 0, 0.5, 0.25], ["Si", "4e", 0, 0, 0.3131], ["Si", "8g", 0, 0.5, 0.0488]], "relaxed_in": "r²SCAN", "starting_structure": "a calculated one, made by putting other elements into a structure from the Materials Project or the Crystallography Open Database and relaxing it with the learned potential PET-OMat"}, "values": {"plasma_frequency_eV": 3.42, "rms_fermi_velocity_1e5_m_per_s": 3.92, "resistivity_times_mean_free_path_1e-16_ohm_m2": 19.4, "lowest_plasma_frequency_eV": 1.79, "highest_plasma_frequency_eV": 3.99, "resistivity_times_mean_free_path_along_best_axis_1e-16_ohm_m2": 14.1, "resistivity_times_mean_free_path_along_worst_axis_1e-16_ohm_m2": 74.4}, "ground_state": {"method": "r²SCAN", "program": "dft", "energy_above_hull_meV_per_atom": 3, "magnetic_order": "none"}, "notes_on_the_results": {"notes": ["The plasma frequency is 3.99 eV in the ab plane and 1.79 along c, with a root mean square of 3.42. On their own k-mesh, these sums have 0.43 states per eV and atom at the Fermi level.", "The resistivity times λ is 14.1 × 10⁻¹⁶ Ω m² in the ab plane and 74.4 along c, with a harmonic mean of 19.4."]}, "run_times": {"this_property": ["r²SCAN single point with band energies (12 atoms, 256 k-points, bands at 51 k-points): 15 s on 4 vCPUs (AMD EPYC).", "r²SCAN single point with band energies, 15 runs (12 atoms, 256 k-points): from 9 s (bands at 119 k-points) to 26 s (bands at 1,045 k-points) on 16 vCPUs (AMD EPYC), summing to 5.2 min.", "BoltzTraP2, band interpolation and Boltzmann transport, 5 runs (12 atoms, 6 bands): from 5 s (51 irreducible k-points) to 35 s (1,872 irreducible k-points) on 4 vCPUs (AMD EPYC), summing to 61 s.", "BoltzTraP2, band interpolation and Boltzmann transport (12 atoms, 6 bands, 5,225 irreducible k-points): 3.1 min on 32 vCPUs (AMD EPYC).", "Together these used 3.1 vCPU-hours."]}}